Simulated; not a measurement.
{"formula": "BaAl2Te4", "space_group": "Cccm", "property": "band gap under pressure", "method": {"name": "r²SCAN+rVV10, from cells of slightly less and more volume with the shape and atoms relaxed, at 0 K", "program": "dft", "known_error": "In our tests of r²SCAN on nine mostly stiff crystals without moments, the gap's dE/d ln V was on average 1.0 eV from the measured one and its dE/dP 7 meV per GPa, though a soft crystal's error per GPa can be many times that."}, "notes": ["The slopes leave out spin–orbit coupling, which can change them.", "The remaining notes are on the crystal's structure and ground state.", "The gap in r²SCAN+rVV10 is typically 20 to 30% too narrow, by our tests.", "With spin–orbit coupling a gap in r²SCAN+rVV10 is usually too narrow, so it needn't be nearer the real one than the gap without."], "caution": "Some of these results are doubtful; see the notes after them.", "values": {"gap_slope_with_pressure_meV_per_GPa": null, "gap_slope_with_log_volume_eV": null, "least_direct_gap_slope_with_log_volume_eV": 0.8, "hydrostatic_bulk_modulus_GPa": 25.5}, "structure": {"cell": {"a": 6.72, "b": 12.098, "c": 12.134}, "sites": [["Ba", "4a", 0, 0, 0.25], ["Al", "8l", 0.0006, 0.255, 0], ["Te", "8k", 0.25, 0.25, 0.1672], ["Te", "8l", 0.2432, 0.9173, 0]], "relaxed_in": "r²SCAN+rVV10", "starting_structure": "a calculated one from the Alexandria database"}, "ground_state": {"method": "r²SCAN+rVV10", "program": "dft", "energy_above_hull_meV_per_atom": 0, "band_gap_eV": 1.96, "band_gap_with_spin_orbit_eV": 1.71, "magnetic_order": "none"}, "notes_on_the_results": {"notes": ["With 2% less and more volume (steps of 0.02 in ln V), and the shape and atoms relaxed, the pressure changes by +0.54 and −0.49 GPa, which is a bulk modulus of 25.5 GPa. Each 1% of volume changes a by 0.20%, b by 0.39% and c by 0.41%.", "The r²SCAN+rVV10 gap changes by −39 meV when squeezed and by +21 meV when stretched. Those make no single slope, as the top of the valence bands moves to another k-point when squeezed. The squeezed side alone gives a dE/d ln V of 1.97 eV and the stretched side 1.05, and neither counts as a result.", "The least direct gap changes by −16 meV when squeezed and by +16 meV when stretched, so its dE/d ln V is 0.80 eV and its dE/dP is −31.4 meV per GPa.", "A slope of under 1 eV in the volume is within the method's error, so even its sign is unsure."]}, "run_times": {"this_property": ["r²SCAN+rVV10 relaxation in a fixed cell, 6 runs (14 atoms, 108 k-points): from 12 s (1 step) to 22 s (4 steps) on 16 vCPUs (AMD EPYC), summing to 1.8 min.", "r²SCAN+rVV10 single point with band energies, 3 runs (14 atoms, 24 k-points): from 9 s (bands at 23 k-points) to 11 s (bands at 24 k-points) on 16 vCPUs (AMD EPYC), summing to 30 s.", "Together these used 37 vCPU-minutes."]}}